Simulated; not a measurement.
{"formula": "Ti6VGa", "space_group": "Amm2", "property": "plasma frequency and Fermi velocity", "method": {"name": "r²SCAN", "program": "The DFT code and BoltzTraP2 26.3.1", "known_error": "In our tests on 28 metals, its plasma frequencies missed the measured ones by 13% in the median and were mostly too high, most of all in the magnets Fe and FeSn, at 1.7 and 2.6 times the measured."}, "notes": ["BoltzTraP2 interpolated the bands from 913 irreducible k-points. The sums over the Fermi surface are at 300 K, without spin–orbit coupling. The plasma frequency is Drude's, unscreened. All electrons are taken to have one mean free path λ, which isn't calculated. Correlations that make electrons heavier are left out.", "These are the figures of the magnetic order that is given, and can change much with that order.", "The remaining notes are on the crystal's structure and ground state.", "r²SCAN can give a metal moments that are too large, or that the real one lacks, and can choose the wrong order."], "caution": "The crystal's structure or ground state is in some doubt; see the notes after the results.", "values": {"plasma_frequency_eV": 1.61, "rms_fermi_velocity_1e5_m_per_s": 1.47, "resistivity_times_mean_free_path_1e-16_ohm_m2": 31.0, "lowest_plasma_frequency_eV": 1.32, "highest_plasma_frequency_eV": 1.85, "resistivity_times_mean_free_path_along_best_axis_1e-16_ohm_m2": 23.1, "resistivity_times_mean_free_path_along_worst_axis_1e-16_ohm_m2": 46.0}, "structure": {"cell": {"a": 4.558, "b": 6.411, "c": 9.198}, "sites": [["Ti", "2a", 0, 0, 0], ["Ti", "2b", 0.5, 0, 0.253], ["Ti", "4d", 0, 0.2492, 0.7465], ["Ti", "4e", 0.5, 0.2378, 0.5072], ["V", "2a", 0, 0, 0.4921], ["Ga", "2b", 0.5, 0, 0.7642]], "relaxed_in": "r²SCAN", "starting_structure": "a calculated one from the Alexandria database"}, "ground_state": {"method": "r²SCAN", "program": "dft", "energy_above_hull_meV_per_atom": 45, "magnetic_order": "antiferromagnetic"}, "notes_on_the_results": {"notes": ["The plasma frequency is 1.85 eV along b, 1.61 along a and 1.32 along c, with a root mean square of 1.61. On their own k-mesh, these sums have 0.77 states per eV and atom at the Fermi level.", "The resistivity times λ is 23.1 × 10⁻¹⁶ Ω m² along b, 31.7 along a and 46.0 along c, with a harmonic mean of 31.0.", "The remaining notes are on the crystal's structure and ground state.", "The crystal's relaxation began in space group P-6m2 with 8 atoms in the primitive cell, and didn't keep that symmetry.", "Against the structure on which the magnetic orders were first compared, the lowest one's relaxation strains the crystal by up to 10.3% and shifts atoms by up to 0.44 Å."]}, "run_times": {"this_property": ["r²SCAN single point with band energies, 8 runs (16 atoms, 320 k-points, spin-polarised): from 37 s (bands at 60 k-points) to 2.5 min (bands at 320 k-points) on 16 vCPUs, summing to 12 min.", "BoltzTraP2, band interpolation and Boltzmann transport, 4 runs (16 atoms, 24 bands): from 4 s (60 irreducible k-points) to 8 s (913 irreducible k-points) on 4 vCPUs (AMD EPYC), summing to 20 s.", "Together these used 3.1 vCPU-hours."]}}